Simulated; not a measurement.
{"material": "amorphous Zr₆₁Ti₃₉ oxide", "nominal_atomic_percent": {"O": 66.67, "Ti": 13.0, "Zr": 20.33}, "how_its_cells_were_made": "The learned potential PET-MAD-S 1.6 cooled 6 melts of about 100 atoms (starting temperature 3600 to 4300 K) at 78 to 94 K/ps, with its pressure corrected to DFT's, to 45% of their starting temperature, and then to 300 K in a few ps. VASP, in r²SCAN+rVV10 without spin, then relaxed each glass's atoms and volume at 0 K. Springs kept the hot anions from pairing. So fast a quench leaves more disorder than a real glass has, and the composition may really crystallise or unmix.", "cell": "Number 1 of 6. One cell's values scatter about the glass's.", "atoms_in_the_cell": {"O": 66, "Ti": 13, "Zr": 20}, "structure": {"method": "A learned potential's quench, last relaxed in r²SCAN+rVV10 by our DFT code.", "cubic_cell_side_angstrom": 10.625, "positions_angstrom": {"O": [[9.67, 6.11, 9.37], [3.39, 1.85, 5.51], [0.39, 7.87, 0.51], [0.14, 2.02, 9.48], [1.86, 3.5, 0.12], [5.46, 8.46, 9.66], [6.7, 0.33, 6.56], [3.0, 6.35, 6.63], [8.62, 3.46, 5.49], [9.8, 4.08, 0.68], [8.13, 5.52, 4.08], [10.31, 9.69, 8.82], [8.03, 4.05, 9.13], [6.18, 3.49, 0.31], [6.43, 5.66, 7.44], [4.54, 10.34, 8.1], [10.18, 2.88, 3.27], [7.89, 3.59, 2.3], [3.3, 5.81, 1.11], [8.27, 5.89, 1.52], [0.51, 8.5, 4.97], [7.2, 0.0, 9.46], [2.47, 0.49, 10.62], [9.67, 7.47, 2.95], [8.06, 1.3, 4.5], [2.72, 3.92, 4.04], [2.26, 8.54, 8.79], [7.83, 7.96, 8.35], [2.07, 3.46, 8.12], [6.74, 5.82, 9.97], [8.92, 10.17, 2.98], [1.1, 9.19, 2.42], [2.94, 7.75, 3.61], [5.46, 8.68, 6.22], [5.17, 0.08, 0.45], [10.31, 0.69, 1.03], [0.71, 0.28, 4.83], [8.51, 9.34, 0.54], [5.52, 6.19, 4.67], [6.73, 3.07, 6.91], [6.52, 1.58, 2.14], [7.53, 7.98, 4.34], [3.02, 9.3, 5.68], [0.71, 2.89, 5.79], [8.78, 9.42, 5.88], [9.42, 1.18, 7.31], [4.27, 2.62, 2.12], [6.33, 7.6, 1.24], [2.9, 0.3, 3.41], [5.74, 3.52, 4.34], [1.68, 2.22, 2.17], [1.07, 5.45, 2.19], [4.3, 5.27, 9.24], [10.25, 3.97, 7.75], [1.5, 0.6, 7.34], [8.17, 1.84, 0.29], [8.72, 5.86, 6.57], [5.47, 2.08, 9.05], [10.58, 5.58, 4.72], [4.34, 4.12, 6.85], [3.52, 8.23, 0.69], [5.37, 0.19, 4.41], [1.6, 5.88, 9.08], [6.31, 9.69, 2.43], [10.47, 7.79, 7.12], [5.58, 5.25, 2.05]], "Ti": [[1.25, 1.67, 0.45], [7.94, 1.78, 6.3], [6.65, 9.28, 0.62], [5.97, 3.45, 2.39], [9.9, 8.92, 1.93], [2.95, 5.11, 8.0], [7.91, 4.43, 0.36], [1.82, 9.43, 4.12], [4.08, 3.5, 5.19], [0.8, 2.19, 7.58], [10.09, 4.33, 5.97], [8.04, 6.2, 8.45], [6.31, 1.56, 10.51]], "Zr": [[6.44, 9.33, 7.93], [9.43, 7.36, 5.18], [0.27, 4.36, 9.6], [9.73, 4.94, 2.72], [1.98, 7.34, 1.75], [10.59, 9.85, 6.66], [8.79, 1.64, 2.43], [1.55, 1.94, 4.16], [7.31, 9.98, 4.45], [4.73, 0.53, 2.51], [6.96, 4.81, 5.7], [4.93, 6.6, 0.15], [6.88, 6.63, 2.97], [0.44, 7.72, 9.05], [5.96, 4.03, 8.7], [2.65, 4.08, 1.89], [4.3, 0.09, 6.15], [3.53, 9.62, 9.75], [4.03, 7.42, 5.38], [9.26, 0.44, 9.81]]}}, "density": {"method": "The volume that VASP's r²SCAN+rVV10 gave after the learned potential's quench.", "known_error": "It was 4% from the measured density (root mean square) in 45 oxide glasses and dense films.", "g_per_cm3": 4.85}, "thermal_conductivity": {"method": "Calculated by the harmonic theory of Allen and Feldman, in r²SCAN+rVV10 without spin, by our plane-wave PAW DFT code. That relaxed the cell's atoms again at its volume, to 0.003 eV/Å, and found its force constants by perturbation theory, at 500 eV and Γ. They were interpolated to 4×4×4 wavevectors, with the long-ranged forces of the Born charges. A mode's diffusivity sums its couplings to the others by the heat flux, and we gave that sum's delta function a Gaussian's standard deviation of 1.2 meV, which is four spacings of the lower half of the modes. The modes have Bose–Einstein statistics, and the structure is frozen at every temperature. Anharmonicity, the long free paths of sound waves, any electrons' heat and a film's interfaces are left out.", "known_error": "It usually reads low, and it failed its check on films. For about 55 bulk oxide glasses at room temperature, it gave a median 0.8 of the measured value, and 0.65 to 1.1 for eight in ten. About a quarter of those were measured as diffusivities, which we multiplied by our own heat capacities. For 19 oxide and nitride films the median was 0.8 too, but that range was 0.5 to 1.6, and it predicted the changes between one laboratory's films no better than assuming none. In–Zn and In–Ga–Zn oxides read 0.45 to 0.75, and no oxide of Hf or Zr could be checked. Other temperatures are nearly unchecked, and the cold values can be much lower still, as Si₃N₄'s was at 100 K.", "at_300_k_w_per_m_k": 1.06, "along_x_y_and_z_at_300_k_w_per_m_k": [1.03, 1.08, 1.08], "by_temperature_w_per_m_k": {"100 K": 0.486, "150 K": 0.708, "200 K": 0.868, "250 K": 0.982, "300 K": 1.06, "400 K": 1.16, "500 K": 1.22, "600 K": 1.25}}, "dielectric_response": {"method": "Perturbation theory in r²SCAN+rVV10 by our DFT code, on a shifted 2×2×2 mesh, with the ions' part from the harmonic modes at Γ. One soft mode can dominate that part in a cell.", "known_error": "These weren't themselves checked against measurements. In 356 oxide cells both constants were a median 2% above those of a method in VASP, whose static constant erred by about 25% against measured oxides. That one was 1.6 to 1.8 times too high for five of nine films with much La or Zr, and only 0.4 to 0.6 of the four highest measured constants, those of Nb₂O₅, SrTa₂O₆, LaLuO₃ and a bismuth borate.", "electronic_dielectric_constant": 4.96, "static_dielectric_constant": 23.6, "mean_born_charges_e": {"O": -2.58, "Ti": 4.82, "Zr": 5.39}}, "run_times": ["r²SCAN+rVV10 relaxation, perturbation theory with a field and Allen–Feldman sums in our DFT code (99 atoms): 517 s on 16 vCPUs (AMD EPYC)."]}